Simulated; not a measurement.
{"formula": "Sr2Pa2O5Se2", "space_group": "I4/mmm", "property": "relaxed structure and formation energy", "method": {"name": "r²SCAN", "program": "dft", "known_error": "On compounds of Pa to Cm in our tests, with or without rVV10, it missed over 50 measured formation enthalpies by 0.07 to 0.08 eV per atom and 147 volumes by 2.2% on average. Its competing phases and elements may have used any of our builds. Put on one zero, their energies agreed within 0.13 meV per atom in nine of ten, but about one magnetic run in fifty ended in another state."}, "notes": ["A learned potential took the relaxation's first steps, and DFT finished it. No distortion of lower symmetry was looked for, except any that an order of spins or orbitals brings, so the crystal may be unstable against one.", "The values with spin–orbit coupling rest on a further run, with no atom moved. All the others leave it out. With Pa to Cm we haven't tested the coupling's effect on the formation energy against measurement, and it can differ much between functionals and between programs.", "The hull is built from a list of measured and predicted phases of these elements, in the same method. Most of those were relaxed by a learned potential and then loosely by DFT, which in a few left the potential's cell as it was.", "In our tests the cohesive energies of Th to Cm missed by up to 1 eV per atom.", "A label such as O1 counts that element's sites, in the structure's order.", "Our list of phases has no other structure of this formula, so none was compared.", "Few compounds of Pa have been made, so a missing competing phase is likelier than usual.", "Protactinium has no stable isotope, so this crystal is radioactive.", "Where empty 5f levels set the gap, that in r²SCAN can be far narrower than a hybrid functional's, and we haven't tested it against measurement.", "With spin–orbit coupling a gap in r²SCAN is usually too narrow, so it needn't be nearer the real one than the gap without."], "structure": {"cell": {"a": 4.303, "c": 25.338}, "sites": [["Sr", "4e", 0, 0, 0.3255], ["Pa", "4e", 0, 0, 0.0834], ["O", "2a", 0, 0, 0], ["O", "8g", 0, 0.5, 0.097], ["Se", "4e", 0, 0, 0.1983]], "relaxed_in": "r²SCAN", "before_relaxation": {"source": "a calculated one from the Alexandria database", "space_group": "I4/mmm", "cell": {"a": 4.324, "c": 25.491}, "sites": [["Sr", "4e", 0, 0, 0.3253], ["Pa", "4e", 0, 0, 0.0833], ["O", "2a", 0, 0, 0], ["O", "8g", 0, 0.5, 0.0967], ["Se", "4e", 0, 0, 0.1983]]}}, "values": {"formation_energy_eV_per_atom": -3.257, "energy_above_hull_meV_per_atom": 58, "cohesive_energy_eV_per_atom": 6.49, "band_gap_eV": 2.0, "gap_is_direct": false, "least_direct_gap_eV": 2.15, "density_g_per_cm3": 6.2, "volume_Å3_per_atom": 21.32, "magnetic_order": "none", "formation_energy_with_spin_orbit_eV_per_atom": -3.275, "band_gap_with_spin_orbit_eV": 1.73, "least_direct_gap_with_spin_orbit_eV": 1.94, "dimensions_of_bonding": 3, "is_polar": false, "nearest_neighbours_Å": {"Pa–O": 2.11, "Pa–Se": 2.91, "Sr–O": 2.91}, "neighbours": {"Sr": "4 O at 2.91 Å and 5 Se (4 at 3.10 and 1 at 3.22 Å)", "Pa": "5 O (1 at 2.11 and 4 at 2.18 Å) and 1 Se at 2.91 Å [PaO₅Se octahedron, angles 81 to 99°]", "O1": "2 Pa at 2.11 Å (180° apart)", "O2": "2 Pa at 2.18 Å (162° apart) and 2 Sr at 2.91 Å", "Se": "1 Pa at 2.91 Å and 5 Sr (4 at 3.10 and 1 at 3.22 Å)"}, "shortest_distances_of_other_pairs_Å": {"Sr–Pa": 3.82}, "lowest_mixture_of_other_formulas": [{"formula": "SrPa2O6", "space_group": "C2/m", "share_of_atoms": 0.409, "formation_energy_eV_per_atom": -3.865, "structure_is_from": "our own calculations"}, {"formula": "Pa2O4Se", "space_group": "R-3m", "share_of_atoms": 0.318, "formation_energy_eV_per_atom": -3.412, "structure_is_from": "Alexandria"}, {"formula": "SrSe", "space_group": "Fm-3m", "share_of_atoms": 0.273, "formation_energy_eV_per_atom": -2.376, "structure_is_from": "the Materials Project"}], "energy_above_that_mixture_meV_per_atom": 58}, "notes_on_the_results": {"notes": ["Through its 4 O and 5 Se, Sr shares faces with 4 Sr and 4 Pa, edges with 4 Sr, and corners with 4 Sr and 1 Pa. Through its 5 O and 1 Se, Pa shares faces with 4 Sr, and corners with 1 Sr and 5 Pa (Pa–O–Pa 162 to 180°).", "The formation energy is relative to fcc Sr (ferromagnetic in r²SCAN, unlike the real metal; the moments lower that metal by about 8 meV per Sr atom), tetragonal Pa, O₂ molecules and trigonal Se.", "No moments survive from a start with parallel spins.", "The band gap is indirect, from Γ to the zone-boundary point k = (0.5, 0.5, 0). The least direct gap lies at Γ. Here k is in the reciprocal axes of the conventional cell."]}, "run_times": {"relaxation_and_ground_state": ["The learned potential PET-MAD, first guess at the structure, which DFT may not use (11 atoms): 12 s on 4 vCPUs (Intel Xeon).", "r²SCAN single point, 3 runs (11 atoms): from 12 s (25 k-points) to 15 s (144 k-points) on 4 vCPUs (Intel Xeon), summing to 42 s.", "r²SCAN relaxation (11 atoms, 49 k-points, 6 steps): 18 s on 4 vCPUs (Intel Xeon).", "r²SCAN single point with band energies, 6 runs (11 atoms, 49 k-points): from 12 s (bands at 11 k-points) to 25 s (bands at 44 k-points) on 4 vCPUs (Intel Xeon), summing to 1.7 min.", "r²SCAN+SOC single point with band energies (11 atoms, 25 k-points, bands at 9 k-points): 30 s on 4 vCPUs (Intel Xeon).", "r²SCAN+SOC single point with band energies (11 atoms, 25 k-points, with a search for the band edges over many further k-points): 9 s on 16 vCPUs (Intel Xeon).", "Together these used 16 vCPU-minutes."]}}